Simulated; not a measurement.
{"formula": "Ca4RhCu3", "space_group": "Pmm2", "property": "Bader charges", "method": {"name": "r²SCAN, with Bader's analysis of the density", "program": "our DFT code", "known_error": "In our tests on over 100 crystals, our DFT code's and VASP's mean charges of an element differed by 0.01 e in the median, and by about 0.3 e at most, in perchlorates, where our DFT code's match a calculation with all the electrons."}, "notes": ["Sites are numbered by element in the order of the structure's list, and are given only where an element's atoms differ by 0.05 e or more.", "A Bader charge is not an oxidation state: in a salt it's usually smaller, and in an alloy it also counts how the atoms share the space.", "Our own script averages the atoms' charges, and gives any maximum of the density on a bond between two like atoms of a non-metal or metalloid to those atoms.", "Electrons between the atoms, as in an electride, count as an atom's unless the density has a maximum there."], "values": {"mean_charges_e": {"Ca": 1.31, "Rh": -1.74, "Cu": -1.16}, "charges_of_unlike_sites_e": {"Cu1": -1.07, "Cu2": -1.23, "Cu3": -1.18}, "mean_basin_volumes_Å3": {"Ca": 15.8, "Rh": 34.2, "Cu": 29.4}}, "structure": {"cell": {"a": 4.156, "b": 4.186, "c": 10.676}, "sites": [["Ca", "1a", 0, 0, 0], ["Ca", "1b", 0, 0.5, 0.2955], ["Ca", "1c", 0.5, 0, 0.5203], ["Ca", "1d", 0.5, 0.5, 0.7914], ["Rh", "1a", 0, 0, 0.714], ["Cu", "1b", 0, 0.5, 0.5893], ["Cu", "1c", 0.5, 0, 0.2072], ["Cu", "1d", 0.5, 0.5, 0.0957]], "relaxed_in": "r²SCAN", "starting_structure": "a calculated one from the Alexandria database"}, "ground_state": {"method": "r²SCAN", "program": "our DFT code", "energy_above_hull_meV_per_atom": 23, "magnetic_order": "none"}, "run_times": {"this_property": ["Our DFT code, r²SCAN single point with Bader charges (8 atoms, 486 k-points): 69 s on 4 vCPUs (AMD EPYC)."]}}